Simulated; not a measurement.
{"formula": "Sc4NiPt5", "space_group": "C2/m", "property": "plasma frequency and Fermi velocity", "method": {"name": "r²SCAN", "program": "The DFT code and BoltzTraP2 26.3.1", "known_error": "In our tests on 28 metals, its plasma frequencies missed the measured ones by 13% in the median and were mostly too high, most of all in the magnets Fe and FeSn, at 1.7 and 2.6 times the measured."}, "notes": ["BoltzTraP2 interpolated the bands from 2731 irreducible k-points. The sums over the Fermi surface are at 300 K, without spin–orbit coupling. The plasma frequency is Drude's, unscreened. All electrons are taken to have one mean free path λ, which isn't calculated. Correlations that make electrons heavier are left out."], "structure": {"cell": {"a": 15.504, "b": 4.3, "c": 5.274, "beta": 100.42}, "sites": [["Sc", "4i", 0.1698, 0, 0.3167], ["Sc", "4i", 0.3867, 0, 0.2273], ["Ni", "2a", 0, 0, 0], ["Pt", "2c", 0, 0, 0.5], ["Pt", "4i", 0.2336, 0, 0.8301], ["Pt", "4i", 0.4392, 0, 0.758]], "relaxed_in": "r²SCAN", "starting_structure": "a calculated one from the Alexandria database"}, "values": {"plasma_frequency_eV": 3.51, "rms_fermi_velocity_1e5_m_per_s": 3.73, "resistivity_times_mean_free_path_1e-16_ohm_m2": 16.1, "lowest_plasma_frequency_eV": 3.0, "highest_plasma_frequency_eV": 3.95, "resistivity_times_mean_free_path_along_best_axis_1e-16_ohm_m2": 13.0, "resistivity_times_mean_free_path_along_worst_axis_1e-16_ohm_m2": 20.7}, "ground_state": {"method": "r²SCAN", "program": "dft", "energy_above_hull_meV_per_atom": 33, "magnetic_order": "none"}, "notes_on_the_results": {"notes": ["The plasma frequency is 3.95 eV along b, 3.53 at 12° from [10−1] and 3.00 at 29° from the normal to the ab plane, with a root mean square of 3.51. On their own k-mesh, these sums have 0.59 states per eV and atom at the Fermi level.", "The resistivity times λ is 13.0 × 10⁻¹⁶ Ω m² along b, 16.3 at 15° from [10−1] and 20.7 at 33° from the normal to the ab plane, with a harmonic mean of 16.1."]}, "run_times": {"this_property": ["r²SCAN single point with band energies, 12 runs (10 atoms, 288 k-points): from 15 s (bands at 128 k-points) to 20 s (bands at 546 k-points) on 16 vCPUs (AMD EPYC), summing to 3.5 min.", "BoltzTraP2, band interpolation and Boltzmann transport, 4 runs (10 atoms, 6 bands): from 3 s (128 irreducible k-points) to 31 s (2,731 irreducible k-points) on 4 vCPUs (Intel Xeon), summing to 42 s.", "Together these used 59 vCPU-minutes."]}}